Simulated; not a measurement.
{"formula": "Bi2Se2S", "space_group": "Pnma", "property": "self-trapping of a carrier as a small polaron", "of": {"carrier": "electron"}, "method": {"name": "r²SCAN+rVV10 supercell at one k-point, searched from several distortions in PBEsol, with the carrier's self-interaction avoided by taking its energy from an orbital of the distorted, neutral cell and its forces from a run with a twentieth of it", "program": "VASP 6.6.1, with our DFT code for the permittivities", "known_error": "In 34 cases in oxides and halides, of which only three were free holes, it agreed with measurement on whether a carrier traps itself."}, "notes": ["A starting distortion around a single atom was calculated for Bi, and for no other element.", "Only a few of the crystal's bonds and sites were distorted, so a trap elsewhere isn't ruled out.", "The values leave out spin–orbit coupling.", "The remaining notes are on the crystal's structure and ground state.", "Without spin–orbit coupling, the gap in r²SCAN+rVV10 of a compound of Pb, Bi or Po can be far wider than the real one, as it is in PbTe and Bi₂Te₃.", "With spin–orbit coupling a gap in r²SCAN+rVV10 is usually too narrow, so it needn't be nearer the real one than the gap without."], "caution": "The crystal's structure or ground state is in some doubt; see the notes after the results.", "values": {"trapping_energy_eV": 0.0}, "structure": {"cell": {"a": 11.651, "b": 4.084, "c": 11.366}, "sites": [["Bi", "4c", 0.0131, 0.25, 0.1656], ["Bi", "4c", 0.3387, 0.25, 0.9627], ["Se", "4c", 0.0526, 0.25, 0.6337], ["Se", "4c", 0.2217, 0.25, 0.2994], ["S", "4c", 0.3815, 0.25, 0.5546]], "relaxed_in": "r²SCAN+rVV10", "starting_structure": "a calculated one from the Materials Project"}, "ground_state": {"method": "r²SCAN+rVV10", "program": "our DFT code", "energy_above_hull_meV_per_atom": 9, "magnetic_order": "none"}, "notes_on_the_results": {"notes": ["The supercell has 60 atoms, and its images lie 11.4 Å apart. In that cell, at one mean-value k-point, away from Γ, VASP relaxed four starting distortions with PBEsol, in which none bound the electron, and then the likeliest of them with r²SCAN+rVV10. In r²SCAN+rVV10, at that k-point, the undistorted cell's lowest empty orbital is 72% on Bi, 21% on Se and 7% on S, counting only what lies within spheres about the atoms, which would miss much of it if it is s-like.", "No self-trapped electron was found. From the likeliest starting structure it spread too far to count as localised in both functionals, even when the forces that it exerts on the atoms were artificially increased. So the trapping energy is given as 0. A large polaron, wider than the cell, isn't ruled out.", "The remaining notes are on the crystal's structure and ground state.", "The crystal lies 9 meV per atom above another structure of this formula, one built by analogy with a form of Bi₂Te₂S, in space group R-3m.", "The ground state's band edges weren't searched for again with spin–orbit coupling, so its gap with that may be too wide."]}, "run_times": {"this_property": ["Our DFT code, r²SCAN single point, 2 runs (20 atoms): 18 s (20 k-points) and 24 s (84 k-points) on 4 vCPUs.", "Our DFT code, r²SCAN single point with band energies, 3 runs (20 atoms, 20 k-points): from 26 s (bands at 24 k-points) to 33 s (bands at 18 k-points) on 4 vCPUs (Intel Xeon), summing to 91 s.", "Our DFT code, r²SCAN DFPT Γ-point phonons, permittivity and Born charges with their ground state (20 atoms, 40 k-points, further k-points of its own for the field's response): 3.8 min on 16 vCPUs (AMD EPYC)."]}}